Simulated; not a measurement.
{"formula": "Pr2InGe2", "space_group": "P4/mbm", "property": "orbital make-up of the electronic states", "method": {"name": "r²SCAN, with Löwdin's projections of the states", "program": "our DFT code", "known_error": "In our tests on 61 crystals, our DFT code and VASP agreed within 0.05 eV on a centre and 1 point on a share nine times in ten, but another choice of orbitals often changes a share by 10 to 60% of itself, and typically moves a centre by 0.1 eV, or by 0.3 for an early metal's d and 0.7 for a metal's p."}, "notes": ["Our DFT code projects the states on free atoms' orbitals, made orthogonal by Löwdin's method, and our own script averages over energy, so counts and shares are approximate.", "A shell's centre is the mean energy of the middle 80% of its filled states, over all its element's atoms, and its marks are the means around their 10% and 90% points. Its count includes its share of the bonds, so a formally empty shell has one too.", "Energies are from the Fermi level, and states are counted down to −17 eV. A shell may have gaps between its marks, so its centre is a mean and needn't be a level. Weight in a distant band can pull a mark far out, and the centre too.", "Densities of states are of both spins, and are converged to about 5%, except beside narrow peaks and in dips. Those at the Fermi level are averaged over about 0.1 eV, so beside a steep edge they take in its tail.", "The rest of the states lies in shells that aren't named, such as most elements' outer s, or in no orbital, as between the atoms. Most metals' empty p shells aren't projected on, so their neighbours' counts and shares take in part of that weight.", "The d shell of Pr is wide enough to take in part of the neighbours' states, so its weight in the filled states and at the Fermi level can be too high.", "These states are calculated without spin–orbit coupling, which would split In 5p.", "The remaining notes are on the crystal's structure and ground state.", "Pr is calculated as trivalent, with its 4f electrons held in the core, so their moment and levels are left out. Its PAW file is pslibrary's, regenerated with an added f projector that was set by agreement with VASP."], "values": {"filled_shells": {"Pr 5d": {"electrons_per_atom": 2.2, "centre_eV": -2.25, "lower_mark_eV": -7.1, "upper_mark_eV": -0.4}, "In 5s": {"electrons_per_atom": 1.2, "centre_eV": -5.37, "lower_mark_eV": -8.1, "upper_mark_eV": -1.1}, "In 5p": {"electrons_per_atom": 1.9, "centre_eV": -2.66, "lower_mark_eV": -7.6, "upper_mark_eV": -0.9}, "Ge 4s": {"electrons_per_atom": 1.3, "centre_eV": -8.55, "lower_mark_eV": -10.1, "upper_mark_eV": -4.5}, "Ge 4p": {"electrons_per_atom": 2.8, "centre_eV": -2.59, "lower_mark_eV": -5.9, "upper_mark_eV": -1.0}}, "states_at_the_fermi_level_per_eV_per_atom": 0.41, "mean_states_per_eV_per_atom_in_ranges_from_the_fermi_level": {"−1.5 to 0 eV": 0.49, "−0.3 to 0 eV": 0.46, "0 to 0.3 eV": 0.36, "0 to 1.5 eV": 0.57}, "shares_at_the_fermi_level_percent": {"Pr 5d": 51, "Ge 4p": 19, "In 5s": 11, "In 5p": 10, "Ge 4s": 5, "the rest": 4}, "states_at_the_fermi_level_per_eV_per_atom_of_its_element": {"Pr 5d": 0.53, "In 5s": 0.22, "In 5p": 0.21, "Ge 4s": 0.05, "Ge 4p": 0.2}}, "structure": {"cell": {"a": 7.609, "c": 4.386}, "sites": [["Pr", "4g", 0.1805, 0.6805, 0], ["In", "2b", 0, 0, 0.5], ["Ge", "4h", 0.3834, 0.8834, 0.5]], "relaxed_in": "r²SCAN", "starting_structure": "a measured one from the Crystallography Open Database"}, "ground_state": {"method": "r²SCAN", "program": "our DFT code", "energy_above_hull_meV_per_atom": 0, "magnetic_order_without_4f_moments": "none"}, "notes_on_the_results": {"notes": ["Within 1.5 eV of the Fermi level the density of states, per eV and atom and averaged over about 0.1 eV, is highest (1.07) at +1.35 eV. Within 1.5 eV of the Fermi level it is lowest (0.22) at −0.60 eV."]}, "run_times": {"this_property": ["Our DFT code, r²SCAN single point with density of states (10 atoms, 200 k-points, 1,215-point k-mesh for the density of states): 19 s on 16 vCPUs (AMD EPYC)."]}}